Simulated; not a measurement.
{"formula": "Ag3Au4", "space_group": "I4/mmm", "property": "plasma frequency and Fermi velocity", "method": {"name": "r²SCAN", "program": "The DFT code and BoltzTraP2 26.3.1", "known_error": "In our tests on 28 metals, its plasma frequencies missed the measured ones by 13% in the median and were mostly too high, most of all in the magnets Fe and FeSn, at 1.7 and 2.6 times the measured."}, "notes": ["BoltzTraP2 interpolated the bands from 1223 irreducible k-points. The sums over the Fermi surface are at 300 K, without spin–orbit coupling. The plasma frequency is Drude's, unscreened. All electrons are taken to have one mean free path λ, which isn't calculated. Correlations that make electrons heavier are left out."], "structure": {"cell": {"a": 3.468, "c": 20.497}, "sites": [["Ag", "2a", 0, 0, 0], ["Ag", "4e", 0, 0, 0.2859], ["Au", "4e", 0, 0, 0.1433], ["Au", "4e", 0, 0, 0.4287]], "relaxed_in": "r²SCAN", "starting_structure": "a calculated one from the Alexandria database"}, "values": {"plasma_frequency_eV": 7.81, "rms_fermi_velocity_1e5_m_per_s": 12.8, "resistivity_times_mean_free_path_1e-16_ohm_m2": 10.5, "lowest_plasma_frequency_eV": 7.72, "highest_plasma_frequency_eV": 7.99, "resistivity_times_mean_free_path_along_best_axis_1e-16_ohm_m2": 10.3, "resistivity_times_mean_free_path_along_worst_axis_1e-16_ohm_m2": 10.6}, "ground_state": {"method": "r²SCAN", "program": "dft", "energy_above_hull_meV_per_atom": 43, "magnetic_order": "none"}, "notes_on_the_results": {"notes": ["The plasma frequency is 7.72 eV in the ab plane and 7.99 along c, with a root mean square of 7.81. On their own k-mesh, these sums have 0.25 states per eV and atom at the Fermi level.", "The resistivity times λ is 10.6 × 10⁻¹⁶ Ω m² in the ab plane and 10.3 along c, with a harmonic mean of 10.5.", "The remaining notes are on the crystal's structure and ground state.", "Another structure of this formula, one from Alexandria in space group Immm, lies 41 meV per atom below the crystal."]}, "run_times": {"this_property": ["r²SCAN single point with band energies, 2 runs (7 atoms, 400 k-points): 9 s (bands at 72 k-points) and 17 s (bands at 198 k-points) on 4 vCPUs (AMD EPYC).", "r²SCAN single point with band energies, 6 runs (7 atoms, 400 k-points): from 8 s to 19 s (both of those: bands at 320 k-points) on 16 vCPUs (AMD EPYC), summing to 73 s.", "BoltzTraP2, band interpolation and Boltzmann transport, 4 runs (7 atoms, 7 bands): from 14 s (198 irreducible k-points) to 19 s (1,223 irreducible k-points) on 4 vCPUs (AMD EPYC), summing to 66 s.", "Together these used 26 vCPU-minutes."]}}